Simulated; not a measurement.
{"formula": "LiBaB9O15", "space_group": "R-3c", "property": "the band gap in LAK, TASK, mTASK or HLE17, semilocal stand-ins for a hybrid", "method": {"name": "a meta-GGA made for gaps, starting from the crystal as relaxed in r²SCAN", "program": "VASP 6.6.1", "settings": {"functional": "LAK"}, "run_in": "LAK", "in_general": "Each meta-GGA is self-consistent on the ground state's structure and magnetic order, without spin–orbit coupling. Against measured gaps, our mean signed errors for s–p semiconductors and for insulators over 4.5 eV were: TASK +0.1 and −0.5 eV, mTASK +0.4 and +0.5, LAK −0.2 and −2.4, HLE17 −0.3 and −1.7, and r²SCAN −0.6 and −2.5. All were low for oxides with empty d shells, and TASK averaged −0.7 in oxides and fluorides. VASP gives the levels, and our own scripts find the band edges. Any check in GPAW calls Libxc through a wrapper of our own for LAK and HLE17, and makes some of its PAW files afresh."}, "structure": {"cell": {"a": 11.019, "c": 17.066}, "sites": [["Li", "6a", 0, 0, 0.25], ["Ba", "6b", 0, 0, 0], ["B", "18e", 0.4309, 0, 0.25], ["B", "36f", 0.0652, 0.2688, 0.1888], ["O", "18e", 0.1725, 0, 0.25], ["O", "36f", 0.0158, 0.2686, 0.9723], ["O", "36f", 0.1056, 0.5513, 0.7936]], "relaxed_in": "r²SCAN", "starting_structure": "a measured one from the Crystallography Open Database"}, "values": {"band_gap_in_LAK_in_eV": 5.8, "excess_of_the_least_direct_gap_over_the_band_gap_in_LAK_in_eV": 0}, "notes_on_the_results": {"notes": ["Band gap in LAK, by VASP, on the structure that r²SCAN gave: 5.80 eV, direct, at Γ.", "Band gap in r²SCAN itself, by our DFT code in the ground state: 6.23 eV, direct, at Γ."]}, "run_times": {"this_calculation": ["VASP, LAK ground state and band-edge search (52 atoms, 3×3×3 k-mesh): 19 min on 16 vCPUs (AMD EPYC)."]}}